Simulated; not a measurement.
{"formula": "Sc4RhPd5", "space_group": "C2/m", "property": "Bader charges", "method": {"name": "r²SCAN, with Bader's analysis of the density", "program": "our DFT code", "known_error": "In our tests on over 100 crystals, our DFT code's and VASP's mean charges of an element differed by 0.01 e in the median, and by about 0.3 e at most, in perchlorates, where our DFT code's match a calculation with all the electrons."}, "notes": ["Sites are numbered by element in the order of the structure's list, and are given only where an element's atoms differ by 0.05 e or more.", "A Bader charge is not an oxidation state: in a salt it's usually smaller, and in an alloy it also counts how the atoms share the space.", "Our own script averages the atoms' charges, and gives any maximum of the density on a bond between two like atoms of a non-metal or metalloid to those atoms.", "Electrons between the atoms, as in an electride, count as an atom's unless the density has a maximum there."], "values": {"mean_charges_e": {"Sc": 1.6, "Rh": -1.17, "Pd": -1.04}, "charges_of_unlike_sites_e": {"Pd1": -0.65, "Pd2": -1.17, "Pd3": -1.12}, "mean_basin_volumes_Å3": {"Sc": 10.3, "Rh": 21.4, "Pd": 20.9}}, "structure": {"cell": {"a": 14.752, "b": 4.334, "c": 5.627, "beta": 111.7}, "sites": [["Sc", "4i", 0.1919, 0, 0.1109], ["Sc", "4i", 0.4177, 0, 0.6716], ["Rh", "2a", 0, 0, 0], ["Pd", "2c", 0, 0, 0.5], ["Pd", "4i", 0.2068, 0, 0.6182], ["Pd", "4i", 0.3873, 0, 0.1597]], "relaxed_in": "r²SCAN", "starting_structure": "a calculated one from the Alexandria database"}, "ground_state": {"method": "r²SCAN", "program": "our DFT code", "energy_above_hull_meV_per_atom": 44, "magnetic_order": "none"}, "run_times": {"this_property": ["Our DFT code, r²SCAN single point with Bader charges (10 atoms, 540 k-points): 18 s on 16 vCPUs (AMD EPYC)."]}}